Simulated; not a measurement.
{"formula": "K2CeBr2Cl4", "space_group": "C2/m", "property": "refractive index and optical absorption", "method": {"name": "r²SCAN+rVV10 by independent particles, moved to HSE06's gap, without excitons, local fields, phonons or spin–orbit coupling", "program": "dft", "known_error": "In our tests on 54 crystals with direct gaps over 1.2 eV, it missed the refractive index measured below the gap by 3% on average, while Abbe numbers were about a quarter too high, and absorption near the edge was often only half the measured."}, "notes": ["r²SCAN+rVV10 misplaces the f levels of Ce, so the transitions from or to them are unreliable.", "The onsets share the error of HSE06's gap. In our three tests on gaps that end in an empty f level, HSE06 without spin–orbit coupling lay 0 to 1.1 eV above the measured optical gap.", "Coordinates of k are in the reciprocal axes of the conventional cell.", "The remaining notes are on the crystal's structure and ground state.", "The gap of a halide in r²SCAN+rVV10 is typically 25 to 35% too narrow, by our tests."], "caution": "Some of these results are doubtful; see the notes after them.", "structure": {"cell": {"a": 12.999, "b": 7.191, "c": 7.45, "beta": 126.02}, "sites": [["K", "4i", 0.241, 0, 0.7733], ["Ce", "2a", 0, 0, 0], ["Br", "4i", 0.2566, 0, 0.3504], ["Cl", "8j", 0.0485, 0.2519, 0.8051]], "relaxed_in": "r²SCAN+rVV10", "starting_structure": "a calculated one, made by putting other elements into a structure from the Materials Project or the Crystallography Open Database and relaxing it with the learned potential PET-OMat"}, "values": {"refractive_index_at_long_wavelengths": 1.8, "electronic_permittivity": 3.25, "refractive_index_at_589_nm": 1.88, "refractive_index_at_589_nm_by_polarisation": {"along b": 1.84, "at 7° from c": 1.85, "nearly perpendicular to the bc plane": 1.94}, "birefringence_at_long_wavelengths": 0.073, "birefringence_at_589_nm": 0.106, "abbe_number": 12, "onset_of_direct_absorption_at_1_per_μm_eV": 3.24, "onset_above_band_gap_eV": 0.2, "onset_of_direct_absorption_at_10_per_μm_eV": 3.3, "direct_absorption_at_589_nm_per_μm": 0, "efficiency_of_an_ideal_solar_cell_0.5_μm_thick_by_direct_absorption_percent": 2.5}, "ground_state": {"method": "r²SCAN+rVV10", "program": "dft", "energy_above_hull_meV_per_atom": 31, "magnetic_order": "none"}, "notes_on_the_results": {"notes": ["Every transition is moved up by 1.29 eV, which makes the least direct gap 3.07 eV, as in HSE06. The band gap in HSE06 is 3.04 eV, and without phonons nothing is absorbed between the two.", "The transition across r²SCAN+rVV10's least direct gap, at a point near k = (0.31, 0, −0.42), is forbidden or nearly so: its Kane energy 2|p|²/m is under 0.01 eV. No transition at that point up to 3.0 eV higher has a mean Kane energy of 1 eV.", "The polarisations' onsets lie close together: their spread, from where one reaches 1 per μm to where all do, is 0.03 eV.", "Up to 10 eV, the mean ε₂, smoothed by 0.1 eV, has peaks of 2.5 at 3.6 eV, 1.7 at 4.4 eV, 2.3 at 7.3 eV and 2.3 at 8.0 eV.", "Sunlight (AM1.5G) offers 1.6 mA/cm² above the band gap of 3.04 eV, of which a film 500 nm thick on a mirror, with no reflection at its front, absorbs 1.0. With only the radiative loss of a perfect absorber with that gap, a film's efficiency would be 2.5%.", "Spin–orbit coupling, which is left out, narrows the least direct gap by 0.21 eV, and may move the onsets by as much."]}, "run_times": {"this_property": ["HSE06 single point with band energies (9 atoms, 36 k-points, bands at 5 k-points): 74 s on 16 vCPUs (Intel Xeon).", "r²SCAN+rVV10 single point with independent-particle optics (9 atoms, 72 k-points, 36-point k-mesh for the optics, 98 bands, k·p interpolation between the k-points): 58 s on 4 vCPUs (Intel Xeon).", "r²SCAN+rVV10 single point with independent-particle optics (9 atoms, 72 k-points, 1 k-point for the optics, 30 empty bands): 79 s on 4 vCPUs (Intel Xeon).", "Together these used 29 vCPU-minutes."]}}